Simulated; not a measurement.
{"formula": "YPt2Sn", "space_group": "P6_3/mmc", "property": "surface energy and work function", "of": {"face": "(0 0 0 1)", "terminations": ["Pt, with Sn at 0.80 Å beneath it as cut", "Y, with Pt at 1.47 Å beneath it as cut"]}, "method": {"name": "r²SCAN on a slab", "program": "dft", "known_error": "In our r²SCAN tests, work functions were 0.2 eV too low on average and up to 0.7 (37 faces of 16 crystals), and five elements' mean surface energies within 21% of measurement; compounds' are untested."}, "notes": ["The surface stress is rough: in our test on one face of a metal, it went from 0.8 to 1.9 N/m with the mesh and the thickness.", "The cut breaks 22.6 Y–Pt (3.00 to 3.08 Å), 16.9 Y–Sn (3.46 Å) and 5.6 Pt–Pt (2.94 Å) bonds per nm², for the two new faces together.", "The slab's two sides differ, so its energy and stress are their means, and any pair of numbers is in the order of the terminations.", "The slab is bare and stoichiometric. A learned potential (PET-OMat) chose its cut and starting positions, from which r²SCAN relaxed it, with its middle held. A reconstruction may have been missed, and no other thickness was tried.", "The values leave out spin–orbit coupling."], "caution": "The crystal's structure or ground state is in some doubt; see the notes after the results.", "values": {"mean_surface_energy_J_per_m2": 1.43, "work_function_eV": [4.57, 2.27], "mean_tensile_surface_stress_averaged_over_directions_N_per_m": 0.3, "outer_atoms_move_out_from_slab_middle_A": [{"Pt": -0.3}, {"Y": -0.19}]}, "structure": {"cell": {"a": 4.526, "c": 9.097}, "sites": [["Y", "2c", "1/3", "2/3", 0.25], ["Pt", "4f", "1/3", "2/3", 0.5882], ["Sn", "2a", 0, 0, 0]], "relaxed_in": "r²SCAN", "starting_structure": "a calculated one from the Materials Project", "slab": {"atoms": 16, "thickness_A": 18.2, "surface_cell": {"a": 4.53, "b": 4.53, "gamma": 120.0}}}, "ground_state": {"method": "r²SCAN", "program": "dft", "energy_above_hull_meV_per_atom": 0, "magnetic_order": "none"}, "notes_on_the_results": {"notes": ["Another cut of this face gives 1.38 J/m², as the mean of its two sides.", "The remaining notes are on the crystal's structure and ground state.", "Learned potentials relaxed some other structures of this formula and put them higher, and DFT didn't calculate them, so one may still be lower."]}, "run_times": {"this_property": ["The learned potential PET-OMat, first guess at the structure, which DFT may not use (8 atoms): 11 s on 4 vCPUs (AMD EPYC).", "The learned potential PET-OMat, screening and relaxations of candidate slabs, 4 runs (at most 112 atoms): from 29 s (1 face) to 3.9 min (13 faces) on 16 vCPUs (AMD EPYC), summing to 6.0 min.", "r²SCAN relaxation in a fixed cell, 5 runs (cell with vacuum): from 18 s (16 atoms, 64 k-points, 5 steps) to 2.3 min (32 atoms, 40 k-points, 6 steps) on 16 vCPUs (AMD EPYC), summing to 5.3 min.", "r²SCAN single point, 6 runs: from 24 s (16 atoms, 144 k-points, cell with vacuum) to 73 s (32 atoms, 84 k-points, cell with vacuum) on 16 vCPUs (AMD EPYC), summing to 4.7 min.", "r²SCAN single point, 3 runs (8 atoms): from 17 s (1,152 k-points) to 57 s (1,224 k-points) on 4 vCPUs (AMD EPYC), summing to 2.2 min.", "Together these used 4.4 vCPU-hours.", "These runs were for 5 cuts of its faces together."]}}